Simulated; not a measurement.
{"formula": "Al0.733Rh0.267P", "space_group": "F-43m", "property": "random alloy", "of": {"alloy": "Al1-xRhxP", "x": 0.267}, "method": {"name": "r²SCAN on a special quasirandom cell of 60 atoms, at 0 K and without the entropy of mixing", "program": "The DFT code, and icet 4.0 for the arrangement", "known_error": "We have no test on such alloys, and in our tests on eight alloys of two metals, the mixing energy missed the measured or fitted one by 17 meV per atom on average, and by 48 in Cu–Au."}, "notes": ["The distances are means over each shared site's 4 nearest atoms.", "The formation energy is relative to fcc Al, fcc Rh and black P (measured enthalpies usually start from red P or else from white P, which lies higher)."], "caution": "Some of these results are doubtful; see the notes after them.", "structure": {"cell": {"a": 5.409}, "sites": [[{"Al": 0.733, "Rh": 0.267}, "4a", 0, 0, 0], ["P", "4c", 0.25, 0.25, 0.25]], "relaxed_in": "r²SCAN", "starting_structure": "one between the relaxed AlP and RhP, both begun in the structure of AlP, which is a measured one from the Crystallography Open Database"}, "values": {"mixing_energy_meV_per_atom": 137.3, "interaction_parameter_eV_per_shared_site": 1.404, "formation_energy_eV_per_atom": -0.544, "density_g_per_cm3": 3.28, "volume_Å3_per_atom": 19.78, "volume_above_vegards_law_percent": 0.1, "mean_nearest_neighbour_distances_Å": {"Al–P": 2.37, "Rh–P": 2.28}}, "ground_state": {"method": "r²SCAN", "program": "dft", "energy_above_hull_meV_per_atom": 238}, "notes_on_the_results": {"notes": ["The cell has no gap in r²SCAN, so HSE06 wasn't run.", "By a learned potential, RhP would distort in this structure and gain 99 meV per atom. Its energy and volume leave that out, while the alloy's cell was free to distort, so the mixing energy may be too low, and the departure from Vegard's law may be the distortion's.", "Among measured and predicted phases the hull is of AlP (F-43m), RhP2 (P2_1/c) and RhAl (Pm-3m), and lies 101 meV per atom below the end members in this structure, from which the mixing energy is taken.", "The mixing energy takes the end members on the cell's own k-points, and would be 137.2 meV per atom with them on their usual meshes. In our tests on small cells of metals, the k-points left errors of up to 4 meV per atom in the mixing energy.", "Neither end member was found to have moments, and the cell was calculated without spin. Another cell, which was started with parallel spins on Rh, gave a mixing energy of 137.3 meV per atom, at x = 0.267.", "The structure is the supercell's average, in AlP's symmetry, and the atoms lie up to 0.34 Å from its sites. A learned potential took the relaxation's first steps, and DFT finished it."]}, "run_times": {"this_property": ["The learned potential PET-MAD, first guess at the structure, which DFT may not use, 2 runs (2 atoms): 13 to 14 s each on 4 vCPUs (AMD EPYC).", "r²SCAN single point, 2 runs (2 atoms): 3 s (6×6×6 k-mesh, spin-polarised) and 4 s (1,024 k-points) on 4 vCPUs (Intel Xeon).", "r²SCAN relaxation (2 atoms, 6×6×6 k-mesh, 4 steps): 3 s on 4 vCPUs (Intel Xeon).", "r²SCAN single point with band energies, 4 runs (2 atoms, 6×6×6 k-mesh): from 3 s (bands at 27 k-points) to 4 s (bands at 68 k-points) on 4 vCPUs (Intel Xeon), summing to 13 s.", "r²SCAN single point, 7 runs (2 atoms): from 4 s (12×12×12 k-mesh, spin-polarised, light settings) to 16 s (2,880 k-points) on 4 vCPUs (AMD EPYC), summing to 55 s.", "r²SCAN single point, 2 runs (60 atoms, 96 k-points): 1.8 to 2.0 min each on 16 vCPUs (AMD EPYC).", "r²SCAN relaxation, 4 runs (2 atoms): from 6 s (1,024 k-points, 2 steps) to 9 s (14×14×14 k-mesh, 4 steps) on 4 vCPUs (AMD EPYC), summing to 30 s.", "r²SCAN relaxation, 3 runs (60 atoms, 48 k-points): from 97 s (4 steps) to 4.4 min (spin-polarised, 5 steps) on 16 vCPUs (AMD EPYC), summing to 9.6 min.", "r²SCAN single point with band energies (2 atoms, 11×11×11 k-mesh, bands at 199 k-points): 5 s on 4 vCPUs (AMD EPYC).", "The learned potential PET-OMat, relaxations of the shaken end members, with the choice of their supercell (60 atoms): 1.7 min on 4 vCPUs (AMD EPYC).", "icet and the learned potential PET-OMat, search for a special quasirandom structure, and its relaxation to start DFT from (60 atoms): 63 s on 4 vCPUs (AMD EPYC).", "r²SCAN relaxation, unconverged, 2 runs (60 atoms, 48 k-points): 3.0 min (7 steps) and 6.5 min (spin-polarised, 6 steps) on 16 vCPUs (AMD EPYC).", "Together these used 6.4 vCPU-hours.", "Its runs, timed or not, include those on its pure end members."]}}